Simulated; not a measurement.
{"formula": "AgMg3Cl8", "space_group": "C2/m", "property": "altermagnetism and spin splitting", "method": {"name": "r²SCAN+rVV10", "program": "dft", "known_error": "Its classing of a given order agreed with a second analysis for all 137 antiferromagnets in our tests, so it is as sure as the calculated order and structure."}, "notes": ["These values belong to the calculated collinear order, which may well not be the real one, and another order would have others.", "The remaining notes are on the crystal's structure and ground state.", "Without a U, the gap in r²SCAN+rVV10 of a compound with moments on an open d shell can be several times too narrow.", "r²SCAN+rVV10 can choose the wrong magnetic order, or give one to a crystal that really has none."], "caution": "The crystal's structure or ground state is in some doubt; see the notes after the results.", "values": {"is_altermagnet": false, "largest_spin_moment_within_a_sphere_μB": 0.38}, "structure": {"cell": {"a": 12.928, "b": 7.194, "c": 7.126, "beta": 125.44}, "sites": [["Ag", "2a", 0, 0, 0], ["Mg", "2b", 0, 0.5, 0], ["Mg", "4e", 0.25, 0.25, 0], ["Cl", "4i", 0.2662, 0, 0.2484], ["Cl", "4i", 0.261, 0, 0.7645], ["Cl", "8j", 0.0074, 0.2482, 0.7649]], "relaxed_in": "r²SCAN+rVV10", "starting_structure": "a calculated one from the Alexandria database"}, "ground_state": {"method": "r²SCAN+rVV10", "program": "dft", "energy_above_hull_meV_per_atom": 18, "magnetic_order": "antiferromagnetic"}, "notes_on_the_results": {"notes": ["In the calculated order, spins are opposed in all of the Ag–Ag pairs at 7.13 Å and in all at 7.19 Å. The real crystal's pattern can be another.", "It isn't an altermagnet, since a translation takes one spin's atoms to the other's, which makes the two spins' bands the same at every k-point. None of the orders that were searched is one.", "The remaining notes are on the crystal's structure and ground state.", "Against the structure on which the magnetic orders were first compared, the lowest one's relaxation strains the crystal by up to 2.2% and shifts atoms by up to 0.12 Å."]}}